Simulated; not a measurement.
{"step": "CH4* → CH3* + H*", "face": "IrSi(011)", "about": "Part of a network of reactions for the thermal atomic layer deposition of IrSi on itself. The slab was cut from the crystal at rev-vdW-DF2's lattice (a = 5.556, b = 3.295, c = 6.265 Å), and is 7.4 Å thick, with its lowest 50% of atoms held and Si outermost. In rev-vdW-DF2 it had the lowest surface energy, by only 1 to 3%, of 38 endings of 9 low-index faces that aren't polar, each in its smallest cell, at chemical potentials midway between those of the film's equilibria with its two neighbouring solids. In rev-vdW-DF2's tests of this slab with Cl, CO and an adatom, a finer k-mesh than the energies' moved an energy of adsorption by up to 0.03 eV (1.6%), and more held layers by 0.07 eV (4.1%), where the percentages are of those energies' mean size.", "method": "Plane-wave PAW DFT in our DFT code. rev-vdW-DF2 made the structures and vibrations, from starts that learned potentials proposed, and r²SCAN+rVV10, optB88-vdW and RPBE are single points on those structures. optB88-vdW is close kin to rev-vdW-DF2, so their agreement shows little, and RPBE has no dispersion, so it binds large fragments too weakly. A star marks what is adsorbed. Each fragment is alone in its cell on a clean face, where a film that grows is crowded and rough. Energies are electronic, with no zero-point energy unless they say so. The slab is Ir48Si48, with its lowest 48 atoms held, in a cell of 1.57 nm² by 25 Å, with a dipole correction. Its k-mesh is 2×2 shifted for structures and 2×2 shifted for energies, which are extrapolated from a Gaussian smearing of 0.2 eV. Each energy had a search for lower electronic states. rev-vdW-DF2's also tested for a magnet, and the other methods have spin only where it found one. Wavenumbers are with the slab held still, so by the reduced mass the stretch of a bond to one of its atoms is too low, by up to about half where that atom is much the lighter. Reactants and products are each at their lowest found, and apart, from runs that aren't among those timed here. Free molecules and solids were relaxed in rev-vdW-DF2 too, in cells and meshes of their own, and each method has one cutoff for them and the slab. Atoms count as bonded within 1.22 times the sum of their covalent radii plus 0.1 Å, and hollows of different stacking aren't told apart.", "search": "The learned potential PET-MAD began 18 scans and 40 guesses with the bonds half made, and refined the lowest, which it also tried at 24 other places. Another learned potential climbed from 32 copies of the lowest tops. DFT tried 4 of the lowest paths, and a lower one may exist. Moves between sites and conformers are taken to be faster than the step. One calculator jumped between all these structures, which is the likely cause of any warning on its trajectory's energy.", "known_errors": ["Against 15 barriers of small molecules on Ru, Rh, Ir and NiAl, derived from measurements (three are those of functionals that match molecular beams, one of them RPBE), the mean absolute error was 0.41 eV (46% of the mean size) in rev-vdW-DF2, 0.50 (55%) in r²SCAN+rVV10, 0.35 (39%) in optB88-vdW and 0.16 (18%) in RPBE. On average rev-vdW-DF2 put the 7 from the gas 0.56 eV (77%) too low, the 5 splittings on the surface 0.29 eV (31%) too low and the 3 recombinations 0.28 eV (22%) too high. In rev-vdW-DF2, 29 differences between them of over 0.2 eV (0.87 on average) were 58% off, and 86% had the right sign. So rev-vdW-DF2 missed our pass mark (0.2 eV and 25%, with differences under 50% off and 85% right in sign). RPBE met it. Trends between faces are barely tested. No measured case had a halogen, a precursor or a large ligand, or was on Mo or a silicide.", "A random 162 steps were searched again on PET-MAD alone, about three times as hard and from another seed. In rev-vdW-DF2 its top was over 0.1 eV lower (about 14% of a typical barrier) in 24, and that much higher in 11. Only 10 of the lower ones were converged saddles that lead to the products, and those were at most 0.5 eV lower.", "As a test of the program alone, VASP made r²SCAN+rVV10 single points on the same structures for 1099 steps of smaller fragments without spin. Its barriers differed from our DFT code's by a mean 0.004 eV (0.6% of their mean size), and by at most 0.03."], "outcome": "The top is a saddle that was converged on DFT's forces, with a negative curvature along its mode. DFT relaxations from its two sides gave the structures before and after it. Those could stop at 0.05 eV/Å, so either may be a shelf and no true minimum.", "top_above_the_reactants_eV": {"rev-vdW-DF2": 1.06, "r²SCAN+rVV10": 0.95, "optB88-vdW": 1.22, "RPBE": 1.27, "range": "0.32 eV, 28% of their mean size (0.27 eV without RPBE)"}, "top_above_the_free_molecule_eV": {"rev-vdW-DF2": 0.91, "r²SCAN+rVV10": 0.76, "optB88-vdW": 1.03, "RPBE": 1.36, "range": "0.60 eV, 59% of their mean size (0.27 eV without RPBE)", "signs": "agree"}, "reaction_energy_eV": {"rev-vdW-DF2": -0.45, "r²SCAN+rVV10": -0.71, "optB88-vdW": -0.34, "RPBE": -0.25, "range": "0.46 eV, 105% of their mean size (0.37 eV without RPBE)", "signs": "agree"}, "rates": {"about": "By transition-state theory, at kT/h over the highest in free energy of the top and the two sides, with no tunnelling, diffusion or count of equivalent paths. Where two fragments meet, a constant is per site, and is to be multiplied by both coverages. The adsorbate's atoms vibrate harmonically on a rigid slab, with imaginary modes and those under 50 cm⁻¹ raised to that, which understates the entropy of what is loosely bound.", "°C": [200, 300, 400], "forward": {"rev-vdW-DF2_zero_point_change_to_the_top_eV": -0.11, "rev-vdW-DF2_prefactor_over_the_top_at_300_°C_per_s": "1.8e+10", "log10_rate_constant_per_s": {"rev-vdW-DF2": [0.2, 1.9, 3.1], "r²SCAN+rVV10": [1.4, 2.9, 4.0], "optB88-vdW": [-1.5, 0.5, 2.0], "RPBE": [-2.0, 0.1, 1.6], "range": [3.4, 2.8, 2.4], "range_without_RPBE": [2.9, 2.4, 2.0]}}, "backward": {"rev-vdW-DF2_zero_point_change_to_the_top_eV": -0.05, "rev-vdW-DF2_prefactor_over_the_top_at_300_°C_per_s": "5.9e+12", "log10_rate_constant_per_s": {"rev-vdW-DF2": [-2.9, -0.2, 1.8], "r²SCAN+rVV10": [-4.3, -1.3, 0.8], "optB88-vdW": [-3.4, -0.5, 1.5], "RPBE": [-2.9, -0.2, 1.8], "range": [1.4, 1.1, 1.0], "range_without_RPBE": [1.4, 1.1, 1.0]}}, "from_the_gas": {"about": "Of an ideal gas that is trapped at every collision, and then either leaves or takes this step, on 15 sites a nm².", "collisions_per_site_and_s_at_10_Pa": [20000.0, 18000.0, 17000.0], "log10_chance_per_collision": {"rev-vdW-DF2": [-11.0, -9.4, -8.2], "r²SCAN+rVV10": [-9.4, -8.0, -7.0], "optB88-vdW": [-12.3, -10.4, -9.1], "RPBE": [-15.8, -13.3, -11.5], "range": [6.4, 5.3, 4.5], "range_without_RPBE": [2.9, 2.4, 2.1]}}}, "in_rev-vdW-DF2": {"apart": {"CH4*": "no bond to the slab", "CH3*": "C to 1 Si", "H*": "H to 1 Ir"}, "along_the_path": {"before": {"eV_against_the_top_on_the_structures_mesh": -1.02, "parting_C1–H3_Å": 1.1, "bonded": "no bond to the slab"}, "top": {"eV_against_the_top_on_the_structures_mesh": 0.0, "parting_C1–H3_Å": 1.4, "bonded": "C to 1 Si; H to 1 Si"}, "after": {"eV_against_the_top_on_the_structures_mesh": -1.32, "parting_C1–H3_Å": 2.65, "bonded": "C to 1 Si; H to 1 Ir"}}, "at_the_top": {"bonds_to_the_slab_Å": {"C1–Si(s)": [2.15], "H3–Si(s)": [1.73]}, "own_bonds_Å": {"C1–H2": 1.1, "C1–H3": 1.4, "C1–H4": 1.1, "C1–H5": 1.09}, "bader_charge_e": -0.24, "bader_charges_e": {"C1": -0.46, "H2": 0.06, "H3": 0.03, "H4": 0.07, "H5": 0.06}, "work_function_eV": {"clean": 4.95, "with_it": 4.62}, "largest_move_of_a_slab_atom_Å": 0.11, "wavenumbers_cm-1": "1160i 101 131 172 404 504 793 1002 1138 1340 1380 1553 2918 2985 3076", "structure_Å": "C1 0.00 0.00 2.10; H2 -0.27 -0.89 2.70; H3 -0.17 -0.89 1.03; H4 -0.67 0.81 2.43; H5 1.06 0.25 2.23; Si(s) -0.40 0.51 0.05"}}, "notes": ["No barrier was sought between the gas and its adsorbed state."], "run_times": ["a search for a fragment's poses with the learned potential PET-MAD (101 atoms): 152 s on 16 vCPUs (AMD EPYC).", "a search for a step's saddles with the learned potential PET-MAD (101 atoms): 1,273 s on 16 vCPUs (AMD EPYC).", "rev-vdW-DF2 search for a saddle and its ends in our DFT code, with the learned potential PET-MAD choosing the steps, 2 runs (101 atoms): 762 to 941 s each on 16 vCPUs (AMD EPYC).", "rev-vdW-DF2 relaxation of a slab in our DFT code (96 atoms): 55 s on 16 vCPUs (AMD EPYC).", "rev-vdW-DF2 single point on a slab in our DFT code, with a search for lower electronic states, 3 runs (96 to 101 atoms): 29 to 372 s each on 16 vCPUs (AMD EPYC).", "r²SCAN+rVV10 single point on a slab in our DFT code, with a search for lower electronic states, 2 runs (96 to 101 atoms): 116 to 346 s each on 16 vCPUs (AMD EPYC, Intel Xeon).", "optB88-vdW single point on a slab in our DFT code, with a search for lower electronic states, 2 runs (96 to 101 atoms): 31 to 40 s each on 16 vCPUs (AMD EPYC).", "RPBE single point on a slab in our DFT code, with a search for lower electronic states, 2 runs (96 to 101 atoms): 21 to 32 s each on 16 vCPUs (AMD EPYC).", "searches for saddles and their ends with a learned potential, and not DFT (101 atoms): 15 s on one shared H100.", "rev-vdW-DF2 force constants of an adsorbate by finite differences in our DFT code (101 atoms): 570 s on 16 vCPUs (AMD EPYC)."]}